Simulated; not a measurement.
{"formula": "Mg4Rh3", "space_group": "I4/mmm", "property": "optical response and colour of a metal", "method": {"name": "r²SCAN", "program": "dft", "known_error": "In our tests on 21 metals, its reflectance near 633 nm missed the measured one by 4 percentage points in the median, but by 19 to 28 in copper, TiN and AuAl₂, and in an earlier test by 38 in VN."}, "notes": ["The spectrum is that of independent particles, without local fields or spin–orbit coupling. The free electrons' damping isn't calculated, but taken as 0.1 eV. The transitions between bands are smeared by 0.1 eV, and their lifetimes, which would smooth peaks and dips, are left out.", "A reflectance is a flat surface's at normal incidence, and the colour is that of its mirror reflection in daylight. They and ε are means over polarisations. The film is free-standing and has that mean ε, and the sunlight is AM1.5G. The sphere is far smaller than the wavelength, and a value for a range is a mean over photon energy.", "The lowest plasmon is taken as the first energy at which ε₁ rises through zero with an ε₂ under 2, or under 5 if that zero is sharp. The strongest peak of energy loss can lie far higher. Over 8 eV ε₁ often grazes zero, so the plasmon can be many eV wide, and another zero could have counted. Its energy hasn't been tested against measurement."], "structure": {"cell": {"a": 3.131, "c": 22.348}, "sites": [["Mg", "4e", 0, 0, 0.2983], ["Mg", "4e", 0, 0, 0.4318], ["Rh", "2a", 0, 0, 0], ["Rh", "4e", 0, 0, 0.1386]], "relaxed_in": "r²SCAN", "starting_structure": "a guess, made by putting other elements into another crystal's structure, and relaxing or resizing it with learned potentials"}, "values": {"unscreened_plasma_energy_of_free_electrons_eV": 5.72, "least_unscreened_plasma_energy_over_polarisations_eV": 5.56, "polarisation_of_plasmon_and_onset": "none, as they are those of the mean ε", "lowest_plasmon_eV": 14.65, "interband_onset_eV": null, "reflectance_percent": {"450 nm": 49, "550 nm": 54, "633 nm": 57, "650 nm": 58}, "permittivity_at_633_nm": {"ε1": -5.7, "ε2": 13}, "interband_ε2": {"0.5 eV": 54, "0.75 eV": 23, "1 eV": 16, "1.25 eV": 14, "1.5 eV": 16, "2 eV": 12, "3 eV": 9.4, "5 eV": 5.6}, "plasmonic_quality_−ε1/ε2_at_633_nm": 0.44, "colour_CIELAB": {"L*": 78, "a*": 1, "b*": 5, "C*": 5}, "sunlight_absorbed_by_an_opaque_piece_percent": 36, "daylight_through_a_10_nm_film_percent": 34, "width_of_hyperbolic_range_eV": 0.0, "absorption_of_a_small_sphere_in_water_um2_per_um3": {"400 to 700 nm": 24, "700 to 1350 nm": 6.6}, "mean_interband_ε2_from_800_to_2500_nm": 21}, "ground_state": {"method": "r²SCAN", "program": "dft", "energy_above_hull_meV_per_atom": 6, "magnetic_order": "none"}, "notes_on_the_results": {"notes": ["The free electrons' plasma energy is 5.72 eV (5.8 across c and 5.6 along c). The mean ε₁ first rises through zero at 7.45 eV, but with an ε₂ of 2.3 that is too damped to count as a plasmon. With such a loss a zero counts only if its width is under a fifth of its energy, and this one's width is 4.92 eV. The lowest zero that is sharp, or has little loss, is the plasmon at 14.65 eV.", "The mean ε₂ of the transitions between bands is already over 1 at 0.3 eV, the lowest energy that is looked at, so no onset is given. A clear window, in which it stays under 1 just above the plasmon, is looked for only where the plasmon lies under 5 eV.", "At 633 nm, depending on the polarisation, it reflects 60% across c and 52% along c, a contrast of 8 points.", "The absorption of a small sphere of it in water has no strong, clear peak between 0.5 and 5 eV, but rises to 84 μm² per μm³ by 5 eV. The sphere's plasmon needs ε₁ near −3.5 and a small ε₂.", "From 7.05 eV to 7.47 eV, ε₁ is negative for one polarisation and positive for another. But to count as hyperbolic it has to be larger in size than ε₂ in both, and no such range is 0.05 eV wide. Within that stretch it comes nearest at 7.24 eV, where ε is −0.33 + 2.3i across c and 0.20 + 2.4i along c."]}, "run_times": {"this_property": ["r²SCAN single point with independent-particle optics (7 atoms, 675 k-points, 96 bands, k·p interpolation between the k-points): 65 s on 4 vCPUs (AMD EPYC)."]}}